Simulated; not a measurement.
{"formula": "BaGe4O9", "space_group": "P321", "property": "second-order optical susceptibility", "method": {"name": "r²SCAN perturbation theory to third order, for the electrons at low frequency with the ions held", "program": "The DFT code, with our own scripts for the figures over directions", "known_error": "In our tests on 17 crystals with gaps over 1.5 eV in r²SCAN, a main entry was typically 15% from the one measured with infrared light and at worst 3 times it, in NaNO₂, and small entries were far rougher."}, "notes": ["The response has local fields but no excitons, and keeps r²SCAN's own gap, which is about 4.0 eV on its k-mesh, though a mesh can miss the band edges.", "d is half of χ⁽²⁾, in Voigt's notation with x along a and z along c. Symmetry, and Kleinman's at low frequency, gives the entries that aren't listed, and all change sign in the inverted crystal.", "A powder's d is Kurtz and Perry's root mean square over orientations, which ignores phase matching. The largest d is a size, without its sign.", "The remaining notes are on the crystal's structure and ground state.", "The gap in r²SCAN is typically 20 to 30% too narrow, by our tests."], "structure": {"cell": {"a": 11.65, "c": 4.755}, "sites": [["Ba", "3e", 0.332, 0, 0], ["Ge", "1a", 0, 0, 0], ["Ge", "2d", "1/3", "2/3", 0.101], ["Ge", "3f", 0.821, 0, 0.5], ["Ge", "6g", 0.1498, 0.6625, 0.5916], ["O", "3f", 0.5179, 0, 0.5], ["O", "6g", 0.0636, 0.1518, 0.2352], ["O", "6g", 0.1115, 0.7868, 0.6916], ["O", "6g", 0.182, 0.5884, 0.8752], ["O", "6g", 0.2502, 0.5137, 0.3256]], "relaxed_in": "r²SCAN", "starting_structure": "a calculated one from the Materials Project"}, "values": {"powder_d_pm_per_V": 0.2, "largest_d_with_pump_and_harmonic_polarised_alike_pm_per_V": 0.29, "light_polarised_for_that_d": "along a", "d_pm_per_V": {"d11": -0.29}, "refractive_indices_for_light_polarised": {"across c": 1.807, "along c": 1.787}, "miller_ratio_pm_per_V": 0.018}, "measured": ["Measured: refractive index 1.797 (at 589 nm, in the basal plane, polarizing microscope).", "Measured: refractive index 1.783 (at 589 nm, along c, polarizing microscope)."], "ground_state": {"method": "r²SCAN", "program": "dft", "energy_above_hull_meV_per_atom": 0, "magnetic_order": "none"}, "notes_on_the_results": {"notes": ["Miller's ratio is the powder's d over the cube of the mean linear susceptibility. The run bounds its own numerical error at 0.01 pm/V in an entry of d."]}, "run_times": {"this_property": ["r²SCAN DFPT Raman tensors and χ⁽²⁾ with their ground state (42 atoms, 16 k-points, 96-point k-mesh for the field's response in a reduced basis): 58 min on 32 vCPUs (AMD EPYC)."]}}